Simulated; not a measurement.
{"formula": "V(SeO3)2", "space_group": "P2_1/c", "property": "band gap and magnetic moments under pressure", "method": {"name": "r²SCAN+U (U = 1 eV on V), from cells of slightly less and more volume with the shape and atoms relaxed, at 0 K", "program": "dft", "known_error": "In our tests of r²SCAN on nine mostly stiff crystals without moments, the gap's dE/d ln V was on average 1.0 eV from the measured one and its dE/dP 7 meV per GPa, though a soft crystal's error per GPa can be many times that, and those tests say nothing of a magnet's slopes."}, "notes": ["The remaining notes are on the crystal's structure and ground state.", "r²SCAN+U can choose the wrong magnetic order, or give one to a crystal that really has none.", "A U can give moments to a compound with one d electron that really has none, as it does the metal SrVO₃, and VO₂, whose ions really pair."], "structure": {"cell": {"a": 5.179, "b": 6.961, "c": 9.036, "beta": 123.98}, "sites": [["V", "2a", 0, 0, 0], ["Se", "4e", 0.3104, 0.1726, 0.7983], ["O", "4e", 0.1982, 0.0943, 0.2426], ["O", "4e", 0.28, 0.1611, 0.9781], ["O", "4e", 0.2939, 0.7049, 0.5868]], "relaxed_in": "r²SCAN+U (U = 1 eV on V)", "starting_structure": "a guess, made by putting other elements into another crystal's structure, and relaxing or resizing it with learned potentials"}, "values": {"gap_slope_with_pressure_meV_per_GPa": 46.4, "gap_slope_with_log_volume_eV": -1.27, "least_direct_gap_slope_with_log_volume_eV": -1.62, "log_moment_slope_with_log_volume": 0.1, "hydrostatic_bulk_modulus_GPa": 27.4}, "ground_state": {"method": "r²SCAN+U", "program": "dft", "energy_above_hull_meV_per_atom": 0, "band_gap_eV": 0.92, "magnetic_order": "ferromagnetic"}, "notes_on_the_results": {"notes": ["With 2% less and more volume (steps of 0.02 in ln V), and the shape and atoms relaxed, in the same magnetic order, the pressure changes by +0.55 and −0.54 GPa, which is a bulk modulus of 27.4 GPa. Each 1% of volume changes a by 0.06%, b by 0.76% and c by 0.20%, and the angles too.", "The r²SCAN+U gap changes by +26 meV when squeezed and by −25 meV when stretched, so dE/d ln V is −1.27 eV and dE/dP is 46.4 meV per GPa.", "The least direct gap changes by +33 meV when squeezed and by −32 meV when stretched, so its dE/d ln V is −1.62 eV and its dE/dP is 59.1 meV per GPa.", "The integral of the spin density's size, which is 0.14 μB per atom, changes by −0.18% when squeezed and by +0.21% when stretched, so d ln m/d ln V is 0.10. The net moment doesn't change.", "The remaining notes are on the crystal's structure and ground state.", "The gap depends on the magnetic order: on the k-points of the final runs in r²SCAN+U, an order with opposed spins at +1.0 meV per V has a gap about 0.4 eV wider than the given order's."]}, "run_times": {"this_property": ["r²SCAN+U relaxation in a fixed cell, 7 runs (18 atoms, 144 k-points, spin-polarised): from 22 s (2 steps) to 97 s (7 steps) on 16 vCPUs, summing to 7.0 min.", "r²SCAN+U single point with band energies, 3 runs (18 atoms, 144 k-points, bands at 61 k-points, spin-polarised): 16 to 33 s each on 16 vCPUs, summing to 68 s.", "Together these used 2.2 vCPU-hours."]}}